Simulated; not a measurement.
{"material": "amorphous Si₀.₆Ta₀.₄O₁.₆N₀.₄ on monolayer MoTe₂", "family": "amorphous insulators on monolayer channels", "design": {"channel": "MoTe2", "host": "Si", "guest": "Ta", "share": 0.4, "nitrogen": 0.2}, "what": "one periodic stack of amorphous Si₀.₆Ta₀.₄O₁.₆N₀.₄ and monolayer MoTe₂, with two interfaces", "formula": "Mo12Ta20H8N20O84Si30Te24", "method": "A stack is periodic, with one perfect trigonal prismatic sheet of 12 formula units between the two faces of a film of the insulator. The film was melted and quenched alone by the learned potential PET-MAD, with every mass set to 25 u, and four hydrogens on each face, which extra anions balance (two H₂O in an oxide). Restraints kept it within 21 Å, the anions apart, and each hydrogen on an anion near its face. That potential, with D3's dispersion, laid the sheet on the film and set the stack's height. Then r²SCAN+rVV10 relaxed its atoms for up to about eight steps at Γ, and r²SCAN at one other k-point lined up the sheet and the film's middle by the potentials at their atoms. The insulator's edges are medians over 6 cells of the glass alone, which PET-MAD quenched and r²SCAN relaxed. They are from PBE0 with 1/ε∞ of exact exchange, in one snapshot of PET-MAD's zero-point and 300 K vibrations. The sheet is cut from the 2H crystal, as r²SCAN+rVV10 relaxes that. Its edges are the free sheet's in HSE06, each moved as spin–orbit coupling moves r²SCAN's. The code is our DFT code, but for the crystal, the spin–orbit shifts and the glass's ε∞, which are VASP's.", "check_against_measurements": {"summary": "This method failed its check, against 20 barriers for holes by photoemission on MoS₂ and WS₂ of one or more layers. A change of insulator was 1.31 eV off (root mean square), where 0.5 was allowed and predicting no change gives 1.28. The values were 1.0 eV off, and the worst, one each of TiO₂ and ZnO, 2.5 eV. Three changes of channel on silica were 0.95 eV off, against 0.57. Six conduction edges by internal photoemission were from 0.4 eV too low to 1.4 eV too high. These figures are from before hydrogen was tethered to the anions in the melt. The channel's gap, which the barrier for electrons subtracts, is unchecked, as are the density, the permittivity and the bonds.", "properties": {}}, "caveats": ["The barriers rest on the dipoles of the film's faces, which the potential and the assumed amount of hydrogen set, and the standard errors leave that out. The potential feels no long-range field, and nothing keeps a film unpolarised. So a stack's barriers are for the film's middle, between faces whose own can differ by 2 eV. An insulator that is grown on a sheet may meet it quite differently, and its screening of the sheet's gap isn't included.", "A stack has a gap if r²SCAN gives it over 0.3 eV at its one k-point. The others are averaged in, and the mean is unsound if they are the majority.", "By our own rule, a cell is partly crystallised if its cations' strongest Bragg peak is over half a perfect crystal's. Glassy ones have 0.15 to 0.4 of it, and some lie between.", "The hybrid's gaps of these glasses can miss those of real films by about 2 eV either way. Silica's is 9.9 eV against a measured 8.9 (Afanas'ev and Stesmans, 2000).", "The quick quench leaves defects in some films, such as molecules of water, or silicon with under four anions."], "against_photoemission": "This very pair wasn't compared. In the check's SiO₂ on multilayer MoTe₂, the insulator's conduction edge over the channel's valence edge is 0.28 eV below one group's measured value. Nitrogen moves the valence edge, and this design may miss by another amount.", "this_stack": {"electron_barrier_ev": 1.299, "hole_barrier_ev": 2.796, "r2scan_gap_at_one_k_point_ev": 1.193}, "mean_of_all_stacks": {"electron_barrier_ev": 0.957, "hole_barrier_ev": 3.138, "percent_with_a_gap": 93.75}, "partly_crystallised": false, "strongest_bragg_peak_of_the_cations": 0.16, "closest_pair_across_without_hydrogen": {"atoms": "Te–Ta", "angstrom": 3.04}, "hydrogens_on_no_anion": 0, "oxygens_with_two_or_more_hydrogens": 0, "silicons_with_under_four_anions": 0, "quench_ps": 13.8, "structure_from_learned_potential": {"lattice_angstrom": [[12.271, 0.0, 0.0], [-6.135, 10.627, 0.0], [0.0, 0.0, 27.631]], "sites_fractional": [["Mo", 0.1909, 0.6822, 0.0594], ["Te", 0.8594, 0.351, 0.9955], ["Te", 0.8679, 0.3529, 0.1249], ["Mo", 0.3586, 0.0162, 0.058], ["Te", 0.0204, 0.6794, 0.9964], ["Te", 0.0263, 0.6862, 0.1252], ["Mo", 0.1919, 0.1832, 0.0583], ["Te", 0.8584, 0.8499, 0.9934], ["Te", 0.8583, 0.8518, 0.1232], ["Mo", 0.3593, 0.5171, 0.0589], ["Te", 0.026, 0.1834, 0.9929], ["Te", 0.0264, 0.182, 0.1236], ["Mo", 0.525, 0.8503, 0.0589], ["Te", 0.1929, 0.5168, 0.9935], ["Te", 0.195, 0.5174, 0.1241], ["Mo", 0.5248, 0.35, 0.0593], ["Te", 0.1908, 0.0155, 0.9932], ["Te", 0.1939, 0.0175, 0.1226], ["Mo", 0.6922, 0.6839, 0.0591], ["Te", 0.3592, 0.3503, 0.9935], ["Te", 0.3575, 0.3495, 0.1238], ["Mo", 0.8592, 0.0177, 0.0582], ["Te", 0.526, 0.6841, 0.9942], ["Te", 0.5253, 0.684, 0.124], ["Mo", 0.6935, 0.1844, 0.0603], ["Te", 0.3571, 0.8479, 0.9935], ["Te", 0.3582, 0.8505, 0.1234], ["Mo", 0.8576, 0.5164, 0.0614], ["Te", 0.5272, 0.1841, 0.9943], ["Te", 0.523, 0.1817, 0.1238], ["Mo", 0.0244, 0.8504, 0.0591], ["Te", 0.6924, 0.5161, 0.9948], ["Te", 0.6898, 0.5175, 0.1251], ["Mo", 0.0293, 0.3505, 0.0588], ["Te", 0.6918, 0.0183, 0.9939], ["Te", 0.6925, 0.0158, 0.1242], ["O", 0.372, 0.7246, 0.822], ["O", 0.5631, 0.7804, 0.4065], ["Si", 0.7266, 0.1376, 0.3633], ["O", 0.8346, 0.7502, 0.2339], ["N", 0.955, 0.4762, 0.4297], ["O", 0.0005, 0.3508, 0.833], ["Ta", 0.077, 0.3073, 0.3042], ["Si", 0.8528, 0.0429, 0.4984], ["Ta", 0.6883, 0.3526, 0.292], ["O", 0.2722, 0.062, 0.3326], ["O", 0.1094, 0.394, 0.7443], ["O", 0.7772, 0.9807, 0.4479], ["O", 0.6839, 0.2721, 0.8309], ["Si", 0.548, 0.1909, 0.8019], ["O", 0.6958, 0.8479, 0.3293], ["O", 0.9403, 0.0278, 0.7312], ["O", 0.8681, 0.9732, 0.2654], ["O", 0.2588, 0.125, 0.7927], ["O", 0.9508, 0.1923, 0.5006], ["Ta", 0.2511, 0.6248, 0.2822], ["O", 0.1144, 0.7474, 0.8977], ["O", 0.0539, 0.3066, 0.4218], ["N", 0.3577, 0.6119, 0.5411], ["O", 0.1732, 0.7154, 0.5465], ["Si", 0.7968, 0.3007, 0.6946], ["N", 0.7738, 0.7653, 0.7808], ["N", 0.6553, 0.905, 0.7456], ["O", 0.3437, 0.2806, 0.3841], ["Si", 0.1274, 0.8379, 0.852], ["Si", 0.6285, 0.9175, 0.4322], ["Ta", 0.1916, 0.5789, 0.5154], ["O", 0.5005, 0.248, 0.2876], ["O", 0.2866, 0.224, 0.8811], ["Ta", 0.9307, 0.4076, 0.2389], ["Si", 0.5556, 0.7408, 0.3491], ["N", 0.1903, 0.4176, 0.498], ["N", 0.2619, 0.4527, 0.8248], ["N", 0.6519, 0.2036, 0.3333], ["O", 0.1691, 0.5696, 0.6637], ["O", 0.0074, 0.4669, 0.5259], ["O", 0.624, 0.0126, 0.392], ["O", 0.3793, 0.7339, 0.6224], ["Si", 0.6575, 0.5634, 0.3556], ["O", 0.2102, 0.8501, 0.6523], ["O", 0.0137, 0.3778, 0.3468], ["Si", 0.4544, 0.0746, 0.553], ["Si", 0.8506, 0.7893, 0.834], ["N", 0.5157, 0.427, 0.6713], ["O", 0.2643, 0.4041, 0.6588], ["O", 0.1794, 0.6481, 0.3311], ["O", 0.9806, 0.7488, 0.5763], ["O", 0.418, 0.0489, 0.4954], ["O", 0.872, 0.4326, 0.2983], ["O", 0.4535, 0.0954, 0.3982], ["O", 0.3321, 0.0272, 0.5856], ["Si", 0.3491, 0.3372, 0.6683], ["O", 0.3098, 0.0682, 0.7083], ["N", 0.8036, 0.0972, 0.8109], ["O", 0.5555, 0.9084, 0.4822], ["N", 0.4411, 0.7343, 0.3135], ["O", 0.6905, 0.508, 0.3074], ["Si", 0.0599, 0.6402, 0.4324], ["Ta", 0.417, 0.5963, 0.8256], ["O", 0.1922, 0.647, 0.4532], ["O", 0.322, 0.3234, 0.5491], ["Ta", 0.9695, 0.0457, 0.6647], ["Si", 0.2487, 0.7161, 0.7946], ["O", 0.213, 0.8195, 0.8119], ["O", 0.7878, 0.6766, 0.3781], ["O", 0.985, 0.8551, 0.3072], ["O", 0.1443, 0.1829, 0.4679], ["Si", 0.4689, 0.8563, 0.2765], ["Si", 0.1285, 0.4403, 0.8025], ["Ta", 0.8064, 0.9558, 0.7792], ["O", 0.4448, 0.9115, 0.6835], ["Ta", 0.8278, 0.2546, 0.8127], ["O", 0.7656, 0.4172, 0.5033], ["O", 0.1213, 0.8946, 0.5069], ["O", 0.8207, 0.2358, 0.4026], ["Ta", 0.5948, 0.3649, 0.5168], ["N", 0.9816, 0.6513, 0.4846], ["Ta", 0.9609, 0.8018, 0.3724], ["Si", 0.2994, 0.1217, 0.848], ["O", 0.5409, 0.2287, 0.5595], ["O", 0.9388, 0.9752, 0.5053], ["O", 0.9276, 0.7374, 0.6826], ["Si", 0.6012, 0.9367, 0.5388], ["Ta", 0.5912, 0.0068, 0.7218], ["O", 0.4432, 0.1498, 0.8457], ["O", 0.1121, 0.1812, 0.3308], ["Ta", 0.4635, 0.1105, 0.3293], ["Si", 0.7479, 0.9658, 0.2929], ["O", 0.0522, 0.9724, 0.2235], ["O", 0.1329, 0.5758, 0.8036], ["N", 0.5496, 0.072, 0.7734], ["Si", 0.4575, 0.3721, 0.421], ["O", 0.2271, 0.4508, 0.2891], ["O", 0.8419, 0.3187, 0.751], ["O", 0.3049, 0.28, 0.7228], ["O", 0.3469, 0.7779, 0.241], ["O", 0.6378, 0.6768, 0.6952], ["Si", 0.5951, 0.5818, 0.649], ["O", 0.0267, 0.2153, 0.6521], ["Si", 0.9615, 0.3563, 0.4025], ["O", 0.8659, 0.9257, 0.8448], ["O", 0.986, 0.7927, 0.8347], ["Si", 0.3467, 0.1858, 0.7458], ["Ta", 0.086, 0.0048, 0.4717], ["O", 0.3095, 0.2097, 0.6366], ["O", 0.2759, 0.7322, 0.7378], ["Ta", 0.1048, 0.3993, 0.6772], ["O", 0.536, 0.0079, 0.5645], ["Si", 0.066, 0.7517, 0.5312], ["O", 0.5049, 0.5988, 0.882], ["N", 0.4873, 0.2805, 0.461], ["O", 0.7624, 0.6832, 0.8757], ["N", 0.0355, 0.9692, 0.4047], ["Ta", 0.2878, 0.7617, 0.6708], ["N", 0.9712, 0.2816, 0.2508], ["O", 0.2038, 0.9832, 0.8697], ["O", 0.9316, 0.3659, 0.6668], ["O", 0.6782, 0.5216, 0.7472], ["O", 0.5901, 0.4459, 0.3925], ["Ta", 0.8912, 0.7779, 0.6279], ["Si", 0.4539, 0.6894, 0.5885], ["O", 0.8331, 0.9076, 0.6353], ["O", 0.8027, 0.0962, 0.3251], ["N", 0.074, 0.9832, 0.6417], ["Si", 0.6011, 0.3913, 0.7163], ["Ta", 0.366, 0.4599, 0.5159], ["N", 0.7362, 0.3407, 0.2265], ["N", 0.5068, 0.2708, 0.7573], ["Si", 0.9151, 0.4904, 0.49], ["Si", 0.932, 0.886, 0.2578], ["Si", 0.0871, 0.2783, 0.4752], ["O", 0.7253, 0.6328, 0.6179], ["O", 0.5579, 0.6095, 0.3457], ["N", 0.6231, 0.9397, 0.2566], ["O", 0.0936, 0.5505, 0.2386], ["O", 0.7165, 0.1499, 0.6843], ["O", 0.5638, 0.4914, 0.5269], ["Ta", 0.1977, 0.1224, 0.3722], ["Si", 0.6594, 0.6447, 0.7503], ["O", 0.7532, 0.0227, 0.5398], ["O", 0.4969, 0.5993, 0.6148], ["Si", 0.4076, 0.1215, 0.4494], ["O", 0.4157, 0.4586, 0.4489], ["N", 0.0589, 0.7372, 0.3901], ["O", 0.2602, 0.0754, 0.4378], ["O", 0.4423, 0.9675, 0.2995], ["O", 0.7036, 0.3605, 0.6899], ["O", 0.5185, 0.5941, 0.776], ["Ta", 0.2469, 0.0313, 0.6442], ["O", 0.5763, 0.8131, 0.5674], ["H", 0.6749, 0.299, 0.1986], ["H", 0.1192, 0.9534, 0.2246], ["H", 0.6417, 0.0039, 0.2301], ["H", 0.7936, 0.678, 0.2549], ["H", 0.2745, 0.2863, 0.8641], ["H", 0.792, 0.6278, 0.8861], ["H", 0.1896, 0.7451, 0.9055], ["H", 0.5955, 0.6284, 0.883]]}, "structure_after_r2scan": {"lattice_angstrom": [[12.271, 0.0, 0.0], [-6.135, 10.627, 0.0], [0.0, 0.0, 27.631]], "sites_fractional": [["Mo", 0.2345, 0.7304, 0.0628], ["Te", 0.9035, 0.4006, 0.9991], ["Te", 0.9058, 0.3971, 0.1271], ["Mo", 0.3982, 0.0626, 0.0598], ["Te", 0.0652, 0.7312, 0.9998], ["Te", 0.0698, 0.7352, 0.1287], ["Mo", 0.2357, 0.2309, 0.0608], ["Te", 0.9015, 0.8993, 0.9961], ["Te", 0.8983, 0.9004, 0.1257], ["Mo", 0.4026, 0.5664, 0.0607], ["Te", 0.0697, 0.2333, 0.9958], ["Te", 0.0706, 0.2301, 0.1267], ["Mo", 0.5691, 0.8998, 0.0609], ["Te", 0.2351, 0.5659, 0.9961], ["Te", 0.2403, 0.5665, 0.1273], ["Mo", 0.569, 0.3998, 0.0608], ["Te", 0.231, 0.0622, 0.9955], ["Te", 0.237, 0.0664, 0.1264], ["Mo", 0.7343, 0.7312, 0.0613], ["Te", 0.4018, 0.3985, 0.9955], ["Te", 0.402, 0.3993, 0.1258], ["Mo", 0.901, 0.0678, 0.0609], ["Te", 0.5698, 0.733, 0.9957], ["Te", 0.5683, 0.7328, 0.1262], ["Mo", 0.734, 0.2302, 0.0624], ["Te", 0.3989, 0.895, 0.9958], ["Te", 0.4027, 0.9004, 0.126], ["Mo", 0.9004, 0.5659, 0.0647], ["Te", 0.5687, 0.2315, 0.9958], ["Te", 0.5618, 0.2287, 0.124], ["Mo", 0.0676, 0.9005, 0.0628], ["Te", 0.738, 0.5656, 0.9969], ["Te", 0.7308, 0.5647, 0.1278], ["Mo", 0.0738, 0.3996, 0.0625], ["Te", 0.7348, 0.0673, 0.9956], ["Te", 0.7342, 0.064, 0.1269], ["O", 0.3561, 0.6977, 0.8203], ["O", 0.5504, 0.7666, 0.4061], ["Si", 0.7138, 0.1287, 0.3646], ["O", 0.8364, 0.7573, 0.2319], ["N", 0.9287, 0.4631, 0.4364], ["O", 0.9702, 0.3196, 0.8211], ["Ta", 0.0583, 0.3114, 0.316], ["Si", 0.8439, 0.0344, 0.4945], ["Ta", 0.6803, 0.3406, 0.2901], ["O", 0.2657, 0.0662, 0.3383], ["O", 0.1019, 0.3875, 0.7367], ["O", 0.7654, 0.964, 0.4454], ["O", 0.6785, 0.2713, 0.8276], ["Si", 0.5483, 0.1833, 0.7964], ["O", 0.6868, 0.8418, 0.3301], ["O", 0.9534, 0.0315, 0.734], ["O", 0.8658, 0.9719, 0.2689], ["O", 0.2536, 0.129, 0.7948], ["O", 0.9363, 0.1847, 0.4901], ["Ta", 0.2403, 0.6276, 0.2797], ["O", 0.096, 0.7151, 0.8883], ["O", 0.0447, 0.3147, 0.4133], ["N", 0.3308, 0.5829, 0.5466], ["O", 0.1662, 0.7073, 0.5474], ["Si", 0.7907, 0.2877, 0.6863], ["N", 0.7542, 0.7532, 0.7819], ["N", 0.6799, 0.9214, 0.7315], ["O", 0.342, 0.2807, 0.388], ["Si", 0.1162, 0.8106, 0.8438], ["Si", 0.6165, 0.9048, 0.4304], ["Ta", 0.1746, 0.5642, 0.5178], ["O", 0.4905, 0.2372, 0.2873], ["O", 0.3075, 0.196, 0.8868], ["Ta", 0.9262, 0.4032, 0.2367], ["Si", 0.5454, 0.7324, 0.3481], ["N", 0.1725, 0.403, 0.4948], ["N", 0.2374, 0.4276, 0.8202], ["N", 0.6443, 0.1982, 0.3337], ["O", 0.1679, 0.5596, 0.6534], ["O", 0.9938, 0.4556, 0.5312], ["O", 0.6099, 0.9983, 0.3899], ["O", 0.3871, 0.7433, 0.621], ["Si", 0.6459, 0.5548, 0.3548], ["O", 0.1992, 0.8357, 0.6562], ["O", 0.9712, 0.3821, 0.3472], ["Si", 0.4433, 0.0568, 0.5549], ["Si", 0.8522, 0.7782, 0.8301], ["N", 0.5086, 0.4159, 0.6694], ["O", 0.2554, 0.3873, 0.6525], ["O", 0.1706, 0.6732, 0.3224], ["O", 0.9762, 0.7409, 0.5809], ["O", 0.4133, 0.0407, 0.4968], ["O", 0.8626, 0.449, 0.291], ["O", 0.45, 0.0955, 0.4002], ["O", 0.32, 0.0041, 0.5873], ["Si", 0.3416, 0.3242, 0.6659], ["O", 0.2932, 0.0549, 0.7109], ["N", 0.7813, 0.0617, 0.8168], ["O", 0.5453, 0.9011, 0.4801], ["N", 0.4328, 0.7318, 0.3135], ["O", 0.6711, 0.4913, 0.3079], ["Si", 0.0403, 0.6263, 0.4369], ["Ta", 0.3943, 0.5653, 0.8257], ["O", 0.1729, 0.6302, 0.455], ["O", 0.2787, 0.2746, 0.5397], ["Ta", 0.9608, 0.0373, 0.6666], ["Si", 0.2351, 0.6879, 0.7906], ["O", 0.2082, 0.7998, 0.804], ["O", 0.7775, 0.6712, 0.3758], ["O", 0.9809, 0.8487, 0.3081], ["O", 0.1271, 0.1764, 0.4505], ["Si", 0.4634, 0.8549, 0.2771], ["Si", 0.1039, 0.4155, 0.797], ["Ta", 0.8097, 0.9491, 0.7783], ["O", 0.432, 0.8997, 0.6897], ["Ta", 0.7928, 0.214, 0.8035], ["O", 0.7533, 0.4131, 0.5143], ["O", 0.1115, 0.8847, 0.5088], ["O", 0.7999, 0.2211, 0.4074], ["Ta", 0.5791, 0.3512, 0.5249], ["N", 0.9688, 0.6419, 0.4899], ["Ta", 0.952, 0.79, 0.3724], ["Si", 0.2957, 0.0957, 0.8456], ["O", 0.5264, 0.2102, 0.5642], ["O", 0.9382, 0.9784, 0.5053], ["O", 0.9119, 0.7308, 0.6874], ["Si", 0.5924, 0.9231, 0.5365], ["Ta", 0.5988, 0.0073, 0.7119], ["O", 0.4322, 0.1086, 0.8348], ["O", 0.104, 0.1851, 0.3378], ["Ta", 0.4492, 0.1041, 0.3305], ["Si", 0.7438, 0.9634, 0.2953], ["O", 0.057, 0.9813, 0.228], ["O", 0.112, 0.5529, 0.8007], ["N", 0.5969, 0.0932, 0.7679], ["Si", 0.4545, 0.3699, 0.4255], ["O", 0.2068, 0.4559, 0.302], ["O", 0.8381, 0.274, 0.7396], ["O", 0.2961, 0.2716, 0.7208], ["O", 0.3477, 0.7772, 0.239], ["O", 0.6219, 0.6644, 0.6961], ["Si", 0.5854, 0.5725, 0.6494], ["O", 0.0136, 0.2034, 0.6492], ["Si", 0.9338, 0.3507, 0.4039], ["O", 0.893, 0.9237, 0.8378], ["O", 0.9785, 0.7663, 0.8225], ["Si", 0.336, 0.1786, 0.7461], ["Ta", 0.0849, 0.9998, 0.4733], ["O", 0.3075, 0.1955, 0.6354], ["O", 0.2668, 0.6924, 0.7338], ["Ta", 0.0958, 0.3888, 0.6703], ["O", 0.5275, 0.9916, 0.5647], ["Si", 0.0578, 0.7445, 0.535], ["O", 0.4702, 0.5615, 0.8856], ["N", 0.4868, 0.2783, 0.4651], ["O", 0.7745, 0.6887, 0.8768], ["N", 0.0318, 0.9531, 0.4082], ["Ta", 0.2813, 0.748, 0.6696], ["N", 0.9708, 0.2855, 0.2575], ["O", 0.1926, 0.9554, 0.8629], ["O", 0.9256, 0.3637, 0.6581], ["O", 0.6688, 0.5109, 0.7458], ["O", 0.5853, 0.4488, 0.3968], ["Ta", 0.8817, 0.7693, 0.6312], ["Si", 0.4424, 0.6768, 0.5874], ["O", 0.8248, 0.8961, 0.638], ["O", 0.7997, 0.0935, 0.3287], ["N", 0.0653, 0.9739, 0.6425], ["Si", 0.595, 0.3813, 0.7143], ["Ta", 0.3383, 0.4295, 0.5187], ["N", 0.7275, 0.3085, 0.227], ["N", 0.4979, 0.2581, 0.754], ["Si", 0.8991, 0.4811, 0.4973], ["Si", 0.9329, 0.8883, 0.2591], ["Si", 0.0736, 0.2714, 0.4653], ["O", 0.7163, 0.6237, 0.6189], ["O", 0.5466, 0.6009, 0.3436], ["N", 0.62, 0.9442, 0.2599], ["O", 0.0917, 0.545, 0.2346], ["O", 0.7012, 0.1434, 0.6667], ["O", 0.5283, 0.4625, 0.5379], ["Ta", 0.1884, 0.1275, 0.3781], ["Si", 0.6436, 0.63, 0.751], ["O", 0.7448, 0.0113, 0.5368], ["O", 0.4873, 0.5912, 0.6156], ["Si", 0.406, 0.1194, 0.452], ["O", 0.4093, 0.4532, 0.4545], ["N", 0.0404, 0.7165, 0.392], ["O", 0.2586, 0.0784, 0.4437], ["O", 0.4289, 0.962, 0.3001], ["O", 0.7027, 0.3547, 0.6897], ["O", 0.5024, 0.5717, 0.7766], ["Ta", 0.2369, 0.0164, 0.6461], ["O", 0.5625, 0.7917, 0.5601], ["H", 0.6685, 0.2501, 0.201], ["H", 0.1249, 0.9635, 0.2273], ["H", 0.6401, 0.0137, 0.2355], ["H", 0.7945, 0.6809, 0.2506], ["H", 0.2824, 0.2555, 0.8767], ["H", 0.7685, 0.6074, 0.8795], ["H", 0.1702, 0.719, 0.9018], ["H", 0.5614, 0.6002, 0.8866]]}, "definitions": "The barrier for holes is the channel's valence edge less the insulator's, and that for electrons is the insulator's conduction edge less the channel's. By our own rule, the glass's valence edge passes over one filled level for every 20 anions, which in oxides usually puts it 0.2 to 0.7 eV under the highest, and with nitrogen can put it further. Its conduction edge passes over up to as many empty levels that are spread over fewer than ten atoms.", "run_times": ["r²SCAN and HSE06 on the channel in our DFT code, 2 runs (3 to 12 atoms): 17 to 235 s each on 16 vCPUs (AMD EPYC, Intel Xeon).", "melt, quench and vibrations of the glass with PET-MAD, 6 runs (105 atoms): 845 to 952 s each on 4 vCPUs (Intel Xeon).", "r²SCAN relaxation of the glass in our DFT code, 6 runs (105 atoms): 141 to 367 s each on 16 vCPUs (AMD EPYC, Intel Xeon).", "levels of the glass in our DFT code, once with HSE06 and twice with dielectric-dependent PBE0, 6 runs (105 atoms): 187 to 433 s each on 16 vCPUs (AMD EPYC, Intel Xeon).", "melt and quench of the film with PET-MAD, 16 runs (162 atoms): 2,442 to 3,248 s each on 4 vCPUs (AMD EPYC).", "relaxation of the sheet on the film with PET-MAD and D3, 16 runs (198 atoms): 333 to 951 s each on 4 vCPUs (AMD EPYC, Intel Xeon).", "r²SCAN+rVV10 relaxation of the stack in our DFT code, 16 runs (198 atoms): 106 to 210 s each on 16 vCPUs (AMD EPYC, Intel Xeon)."]}